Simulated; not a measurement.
{"formula": "RbCoF3", "space_group": "Pm-3m", "property": "relaxed structure and ground state", "method": {"name": "r²SCAN0", "program": "dft", "in_general": "The crystal is relaxed with density functional theory in a plane-wave PAW code, using r²SCAN0, a hybrid of r²SCAN with a quarter of exact exchange, with spin. DFT starts from a learned potential's guess (PET-MAD or PET-OMat) where that lies near the starting structure, and from the starting structure too where the guess goes far. A few collinear magnetic orders are tried wherever a moment survives, and the relaxation keeps the starting symmetry unless such an order lowers it. All this is at 0 K, for perfectly ordered crystals, without zero-point energy, spin–orbit coupling, a Hubbard U or long-range dispersion forces. Here r²SCAN relaxes each crystal first and searches its magnetic orders. r²SCAN0 then relaxes it again on a coarser k-mesh, and its energy is corrected to the usual mesh by the change that r²SCAN shows between the two. In HSE06, where we tested it, that leaves an error of about 2 meV per atom in an insulator, and up to 20 in a metal. Where both functionals give a crystal no moments and a gap of over 0.15 eV, and r²SCAN shows that the coarser mesh displaces its structure, that is corrected in the same way.", "caveats": ["The hcp Co that was compared keeps the crystal's symmetry. In our tests in HSE06, a state of its d orbitals with lower symmetry lay up to 0.11 eV per atom below that, though still above fcc Co."]}, "notes": ["The hcp Co that was compared keeps the crystal's symmetry. In our tests in HSE06, a state of its d orbitals with lower symmetry lay up to 0.11 eV per atom below that, though still above fcc Co."], "caution": "Some of these results are doubtful; see the notes after them.", "structure": {"cell": {"a": 4.099}, "sites": [["Rb", "1a", 0, 0, 0], ["Co", "1b", 0.5, 0.5, 0.5], ["F", "3c", 0, 0.5, 0.5]], "relaxed_in": "r²SCAN0", "starting_structure": "a calculated one from the Materials Cloud three-dimensional crystals database, as copied in the data set Massive Atomic Diversity", "before_relaxation": {"space_group": "Pm-3m", "cell": {"a": 4.081}, "sites": [["Rb", "1a", 0, 0, 0], ["Co", "1b", 0.5, 0.5, 0.5], ["F", "3c", 0, 0.5, 0.5]]}}, "values": {"volume_Å3_per_atom": 13.78, "density_g_per_cm3": 4.85, "formation_energy_eV_per_atom": -2.997, "band_gap_eV": 6.73, "least_direct_gap_eV": 6.75, "magnetic_order": "antiferromagnetic", "net_spin_moment_μB_per_formula_unit": 0.0, "largest_atomic_spin_moment_μB": 2.68}, "notes_on_the_results": {"notes": ["Relaxed RbCoF₃: space group Pm-3m, 5 atoms in the primitive cell, 13.78 Å³ per atom, 4.85 g/cm³", "Neighbours: Rb has 12 F at 2.90 Å [RbF₁₂ cuboctahedron]. Co has 6 F at 2.05 Å [CoF₆ octahedron]. F has 2 Co at 2.05 Å (180° apart) and 4 Rb at 2.90 Å. The shortest Rb–Co distance is 3.55 Å.", "Formation energy: −2.997 eV per atom, from bcc Rb (space group Im-3m), hcp Co (space group P6_3/mmc, antiferromagnetic in the lowest state that our search found in r²SCAN0, unlike the real metal) and F₂ molecules.", "Magnetism: undecided, since a lower state was reached whose orders weren't searched. The results here are for the lowest of those that were, which is antiferromagnetic, with no net moment. That doubt is from r²SCAN's search. Spins are opposed in all of the Co–Co pairs at 4.10 Å and in none at 5.80 Å. The spins form alternating (111) layers, 2.4 Å apart. The pairs that F bridges at over 140° are Co–F–Co at 4.10 Å (180°), all opposed. The moments within atomic spheres, whose radii are about 0.4 of each atom's shortest bond and so grow with it, are Co ±2.68 μB. This order is the lowest that a search in r²SCAN found from 18 collinear starts. When r²SCAN's parallel spins are started again from other bonds or larger moments, they lead to a lower state than before, on which r²SCAN0 wasn't run. So a lower state may have been missed, and no energy between orders is given.", "r²SCAN0 began from r²SCAN's result, and ran on a coarser k-mesh. r²SCAN makes this crystal a metal, unlike r²SCAN0, so it can't correct the energy for that mesh, which may leave it off by a few meV per atom.", "r²SCAN had relaxed the crystal to 13.89 Å³ per atom.", "Band gap (r²SCAN0): 6.73 eV, indirect. The least direct gap is 6.75 eV. That is in the zone of the magnetic cell, which is twice as large as the crystal's primitive cell and folds its bands. On this structure r²SCAN has no gap."], "on_the_method": {"caveats": ["This order is the lowest that a search in r²SCAN found from 18 collinear starts. When r²SCAN's parallel spins are started again from other bonds or larger moments, they lead to a lower state than before, on which r²SCAN0 wasn't run. So a lower state may have been missed, and no energy between orders is given."]}}, "run_times": {"this_calculation": ["r²SCAN single point, 22 runs (spin-polarised): from 7 s (5 atoms, 128 k-points) to 45 s (20 atoms, 64 k-points, light settings) on 4 vCPUs, summing to 6.8 min.", "r²SCAN single point (10 atoms, 9×9×9 k-mesh, spin-polarised): 64 s on 16 vCPUs (AMD EPYC).", "r²SCAN relaxation (5 atoms, 9×9×9 k-mesh, spin-polarised, 5 steps): 33 s on 4 vCPUs (Intel Xeon).", "r²SCAN relaxation (10 atoms, 300 k-points, spin-polarised, 7 steps): 31 s on 16 vCPUs (AMD EPYC).", "r²SCAN single point, 13 runs: from 4 s (10 atoms, 98 k-points, spin-polarised, light settings) to 36 s (10 atoms, 4×4×4 k-mesh, spin-polarised) on 4 vCPUs, summing to 3.0 min.", "r²SCAN relaxation, 3 runs (spin-polarised): from 7 s to 14 s (both of those: 5 atoms, 128 k-points, 5 steps) on 4 vCPUs, summing to 30 s.", "r²SCAN relaxation, 4 runs (10 atoms, spin-polarised): from 7 s (4×4×4 k-mesh, 5 steps) to 32 s (300 k-points, 2 steps) on 16 vCPUs, summing to 90 s.", "r²SCAN0 single point, 3 runs (spin-polarised): from 15 s (10 atoms, 4×4×4 k-mesh) to 1.8 min (10 atoms, 5×5×5 k-mesh) on 16 vCPUs, summing to 2.4 min.", "PBEsol+U single point, 4 runs (spin-polarised): from 2 s (5 atoms, 32 k-points) to 10 s (10 atoms, 16 k-points) on 4 vCPUs, summing to 30 s.", "PBEsol+U search for the lowest filling of the orbitals, 2 runs (spin-polarised, light settings): 3 s (5 atoms, 32 k-points) and 5 s (10 atoms, 16 k-points) on 4 vCPUs (AMD EPYC).", "r²SCAN0 single point, 2 runs (spin-polarised): 14 s (5 atoms, 128 k-points) and 58 s (10 atoms, 4×4×4 k-mesh) on 16 vCPUs.", "r²SCAN0 relaxation, 2 runs (spin-polarised, 4 steps): 19 s (5 atoms, 128 k-points) and 97 s (10 atoms, 4×4×4 k-mesh) on 16 vCPUs.", "r²SCAN single point with band energies (10 atoms, 9×9×9 k-mesh, bands at 189 k-points, spin-polarised): 15 s on 16 vCPUs (AMD EPYC).", "r²SCAN0 single point with band energies (10 atoms, 5×5×5 k-mesh, bands at 7 k-points, spin-polarised): 2.1 min on 16 vCPUs (Intel Xeon).", "Together these used 3.7 vCPU-hours."]}}